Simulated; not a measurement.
{"formula": "Sr3Mn4Ge4", "space_group": "I-43m", "property": "relaxed structure and formation energy", "method": {"name": "r²SCAN", "program": "dft", "known_error": "On magnetic metals in our tests, it missed measured formation enthalpies by 0.08 eV per atom and volumes by 2% on average. Its competing phases and elements may have used any of our builds. Put on one zero, their energies agreed within 0.13 meV per atom in nine of ten, but about one magnetic run in fifty ended in another state."}, "notes": ["A learned potential took the relaxation's first steps, and DFT finished it. No distortion of lower symmetry was looked for, except any that an order of spins or orbitals brings, so the crystal may be unstable against one.", "The hull is built from a list of measured and predicted phases of these elements, in the same method. Most of those were relaxed by a learned potential and then loosely by DFT, which in a few left the potential's cell as it was.", "In our tests the cohesive energies of 22 transition metals missed by 0.4 eV per atom on average, and a compound carries its elements' errors in proportion.", "Our list of phases has no other structure of this formula, so none was compared.", "r²SCAN can give a metal moments that are too large, or that the real one lacks, and can choose the wrong order.", "r²SCAN's large moments on Mn made several metals' volumes over 5% too large in our tests."], "caution": "Some of these results are doubtful; see the notes after them.", "structure": {"cell": {"a": 7.926}, "sites": [["Sr", "6b", 0, 0.5, 0.5], ["Mn", "8c", 0.1282, 0.1282, 0.1282], ["Ge", "8c", 0.3119, 0.3119, 0.3119]], "relaxed_in": "r²SCAN", "before_relaxation": {"source": "a calculated one from the Alexandria database", "space_group": "I-43m", "cell": {"a": 7.725}, "sites": [["Sr", "6b", 0, 0.5, 0.5], ["Mn", "8c", 0.1197, 0.1197, 0.1197], ["Ge", "8c", 0.3076, 0.3076, 0.3076]]}}, "values": {"formation_energy_eV_per_atom": -0.47, "energy_above_hull_meV_per_atom": 80, "cohesive_energy_eV_per_atom": 3.54, "band_gap_eV": 0.0, "states_at_fermi_level_per_eV_per_atom": 0.15, "unenhanced_sommerfeld_coefficient_mJ_per_K2_per_mol_of_atoms": 0.35, "density_g_per_cm3": 5.16, "volume_Å3_per_atom": 22.63, "magnetic_order": "antiferromagnetic", "kind_of_order_is_decided_in_this_method": true, "net_moment_μB_per_formula_unit": 0.0, "dimensions_of_bonding": 3, "is_polar": false, "nearest_neighbours_Å": {"Mn–Ge": 2.52, "Sr–Ge": 3.25}, "neighbours": {"Sr": "8 Ge (4 at 3.25 and 4 at 3.80 Å), 4 Mn at 3.28 Å and 4 Sr at 3.96 Å", "Mn": "4 Ge (1 at 2.52 and 3 at 2.60 Å), 3 Mn at 2.87 Å and 3 Sr at 3.28 Å", "Ge": "4 Mn (1 at 2.52 and 3 at 2.60 Å) and 6 Sr (3 at 3.25 and 3 at 3.80 Å)"}, "lowest_mixture_of_other_formulas": [{"formula": "SrMnGe", "space_group": "P4/nmm", "share_of_atoms": 0.545, "formation_energy_eV_per_atom": -0.573, "structure_is_from": "the Materials Project"}, {"formula": "SrMn2Ge2", "space_group": "I4/mmm", "share_of_atoms": 0.455, "formation_energy_eV_per_atom": -0.521, "structure_is_from": "the Materials Project"}], "energy_above_that_mixture_meV_per_atom": 80}, "notes_on_the_results": {"notes": ["The states at the Fermi level are averaged over about 0.1 eV. Its bands overlap so little that this average may be what gives it most of them, so they and the Sommerfeld coefficient are only rough.", "The formation energy is relative to fcc Sr (ferromagnetic in r²SCAN, unlike the real metal; the moments lower that metal by about 8 meV per Sr atom), antiferromagnetic δ-Mn (lower in r²SCAN than its usual form) and diamond Ge.", "In its magnetic order, a distortion strains the crystal by up to 0.8%, which is averaged out in the structure that is given.", "It has no gap, as the valence and conduction bands overlap, by at least 0.15 eV."]}, "run_times": {"relaxation_and_ground_state": ["The learned potential PET-OMat, first guess at the structure, which DFT may not use (11 atoms): 8 s on 4 vCPUs (AMD EPYC).", "r²SCAN single point, 4 runs (11 atoms, spin-polarised): from 9 s (4×4×4 k-mesh) to 33 s (6×6×6 k-mesh, light settings) on 4 vCPUs, summing to 88 s.", "r²SCAN single point, 7 runs (spin-polarised): from 11 s (11 atoms, 6×6×6 k-mesh, light settings) to 40 s (22 atoms, 108 k-points, light settings) on 16 vCPUs, summing to 2.6 min.", "r²SCAN relaxation, 2 runs (spin-polarised): 12 s (11 atoms, 6×6×6 k-mesh, 7 steps) and 24 s (22 atoms, 5×5×5 k-mesh, 4 steps) on 16 vCPUs (AMD EPYC).", "r²SCAN single point with band energies, 2 runs (22 atoms, 200 k-points, spin-polarised): 33 s (bands at 10 k-points) and 65 s (bands at 58 k-points) on 16 vCPUs (AMD EPYC).", "Together these used 85 vCPU-minutes."]}}